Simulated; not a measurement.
{"formula": "KH3Se2O8", "space_group": "P2_1/c", "property": "point defect", "of": {"defect": "F on O's site", "site": ["O", "4e", 0.3782, 0.2206, 0.8802]}, "method": {"name": "DD-RSH-CAM supercell at one k-point, with the atoms held where r²SCAN left them after a search in PBEsol, and corrected for its size", "program": "VASP 6.6.1, with our DFT code for the band gap and the permittivities, and pydefect 0.10.1 for the correction", "known_error": "Seventeen donors' levels were 0.19 eV from measured ones on average, but the six deeper than 0.1 eV were 0.4 off and the worst 1.7."}, "notes": ["VASP then ran DD-RSH-CAM on four of the defect's structures and on the perfect cell, with the atoms held. Those are the states that were stable in r²SCAN or might become so, and the hybrid hasn't tested any other charge. The valence-band top is the perfect cell's highest level, moved by r²SCAN's step from its k-point to the true top, and the gap of 9.3 eV is DD-RSH-CAM's by our DFT code. DD-RSH-CAM's share of exact exchange falls from 100% at short range to 42% at long range, which is the inverse of the crystal's electronic permittivity, and is half way between at 0.4 Å.", "Only the nearest neighbours are listed, so longer bonds may be left out.", "In our tests on nine oxides of Zn, Cd or main-group metals, DD-RSH-CAM's gap was always wider than the measured one, by 0.7 eV on average. So this gap may be too wide, and levels may lie nearer one edge or both than is given.", "The remaining notes are on the crystal's structure and ground state.", "The gap in r²SCAN is typically 20 to 30% too narrow, by our tests."], "caution": "Some of these results are doubtful; see the notes after them.", "values": {"host_band_gap_eV": 9.34, "stable_charges": [1, -1], "transition_levels": [{"charges": "+1/-1", "above_valence_band_eV": 5.08, "below_conduction_band_eV": 4.26}]}, "structure": {"cell": {"a": 7.87, "b": 11.998, "c": 8.688, "beta": 111.07}, "sites": [["K", "4e", 0.1343, 0.2473, 0.0471], ["H", "4e", 0.2288, 0.5744, 0.4996], ["H", "4e", 0.2602, 0.6254, 0.8465], ["H", "4e", 0.3504, 0.571, 0.2029], ["Se", "4e", 0.0564, 0.4996, 0.2549], ["Se", "4e", 0.4315, 0.7163, 0.0763], ["O", "4e", 0.0485, 0.62, 0.7645], ["O", "4e", 0.0697, 0.1095, 0.278], ["O", "4e", 0.192, 0.0041, 0.649], ["O", "4e", 0.1933, 0.4964, 0.4625], ["O", "4e", 0.2497, 0.7098, 0.5442], ["O", "4e", 0.3782, 0.2206, 0.8802], ["O", "4e", 0.3975, 0.6345, 0.9066], ["O", "4e", 0.46, 0.626, 0.2347]], "relaxed_in": "r²SCAN", "starting_structure": "a measured one from the Crystallography Open Database"}, "ground_state": {"method": "r²SCAN", "program": "our DFT code", "energy_above_hull_meV_per_atom": 2, "magnetic_order": "none"}, "notes_on_the_results": {"notes": ["Charges from +1 to −1 were calculated, in a supercell of 112 atoms whose images lie 9.4 Å apart. There, at one mean-value k-point, away from Γ, VASP relaxed twelve defect structures with PBEsol, and then, with r²SCAN, the best at each charge that the defect held. A relaxation stops, often at its first step in the second functional, once it is predicted to gain under 4 meV more in the first or 8 meV in the second, and that gain is counted. One that runs out of steps may have up to 50 meV left. The size correction (after Kumagai and Oba) uses a static permittivity of 4.6 to 5.8 by axis. Of three sites it is on the one that is lowest at a charge of +1, by 0.04 and 0.05 eV in PBEsol. Its other charges were started only there, and on another site its levels may differ. Of the eight sites that O has, only three were calculated.", "As the Fermi level rises through the gap, the defect's charge goes from +1 to −1. (+1/−1) lies 5.08 eV above the valence-band top and 4.26 eV below the conduction-band bottom. It takes more than one electron at once (negative U), and there the charge 0 lies 0.74 eV higher.", "Counting from the valence-band top, the study from r²SCAN's energies, in HSE06's gap of 5.8 eV, has (+1/0) unsettled at 2.59 eV; (0/−1) at 2.80 eV. That puts (0/−1) 3.03 eV below HSE06's conduction-band bottom. That study's energy at a charge of 0 isn't plain r²SCAN's, whose self-interaction tends to spread a carrier. The trapped hole's energy is taken from its orbital, as calculated in the same structure without that carrier.", "At a charge of +1, it has 1 Se at 1.75 Å, where O had 1 Se at 1.60 Å. At a charge of −1, it has 1 Se at 1.96 Å and 2 K at 2.53 to 2.61 Å, where O had 1 Se at 1.60 Å, and lies 0.6 Å off the site, and one H atom has moved 1.0 Å off its site.", "At a charge of +1, DD-RSH-CAM leaves a force of 2.1 eV/Å, net of any in the perfect cell, on an atom, so that state might gain up to some tenths of an eV by relaxing. With self-interaction taken out, the study in r²SCAN traps a hole 2.80 eV from the valence-band top, at a charge of 0. Methods can differ by half an eV or more on such a carrier, even on one structure."]}, "run_times": {"this_property": ["Our DFT code, r²SCAN DFPT permittivity and Born charges with their ground state (56 atoms, 12 k-points, further k-points of its own for the field's response): 83 s on 16 vCPUs (Intel Xeon).", "Our DFT code, RPA@r²SCAN dielectric matrix at one q-point with its ground state (56 atoms, 1 k-point, 3,194 empty bands, 100 eV screening cutoff): 5.7 min on 16 vCPUs (Intel Xeon).", "Our DFT code, DD-RSH-CAM single point (56 atoms, 8 k-points): 4.3 min on 32 vCPUs (Intel Xeon).", "Our DFT code, DD-RSH-CAM's screened stand-in single point with band energies (56 atoms, 8 k-points, bands at 1 k-point): 5.0 min on 32 vCPUs (Intel Xeon).", "Our DFT code, r²SCAN single point (56 atoms, 12 k-points): 16 s on 16 vCPUs (Intel Xeon).", "Our DFT code, HSE06 single point with band energies (56 atoms, 8 k-points, bands at 1 k-point): 4.1 min on 32 vCPUs (Intel Xeon).", "Our DFT code, r²SCAN single point with band energies (56 atoms, 24 k-points, bands at 4 k-points): 23 s on 16 vCPUs (Intel Xeon).", "Our DFT code, r²SCAN DFPT Γ-point phonons, permittivity and Born charges with their ground state (56 atoms, 12 k-points, further k-points of its own for the field's response): 4.4 min on 16 vCPUs (Intel Xeon).", "pydefect, finite-size charge corrections, 18 runs: 2 to 9 s each on 4 vCPUs, summing to 66 s.", "Its runs, timed or not, include those on the perfect crystal, and the semilocal search for the defect's structures."]}}